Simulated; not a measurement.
{"formula": "CaScP", "space_group": "I4/mmm", "property": "relaxed structure and formation energy", "method": {"name": "r²SCAN", "program": "dft", "known_error": "On compounds other than oxides and halides in our tests, it missed measured formation enthalpies by 0.06 eV per atom and volumes by 1.6% on average. Its competing phases and elements may have used any of our builds. Put on one zero, their energies agreed within 0.13 meV per atom in nine of ten, but about one magnetic run in fifty ended in another state."}, "notes": ["A learned potential took the relaxation's first steps, and DFT finished it. No distortion of lower symmetry was looked for, except any that an order of spins or orbitals brings, so the crystal may be unstable against one.", "The hull is built from a list of measured and predicted phases of these elements, in the same method. Most of those were relaxed by a learned potential and then loosely by DFT, which in a few left the potential's cell as it was.", "In our tests the cohesive energies of 22 transition metals missed by 0.4 eV per atom on average, and a compound carries its elements' errors in proportion.", "The states at the Fermi level are averaged over about 0.1 eV.", "Our list of phases has no other structure of this formula, so none was compared.", "r²SCAN can give a metal moments that are too large, or that the real one lacks, and can choose the wrong order."], "caution": "Some of these results are doubtful; see the notes after them.", "structure": {"cell": {"a": 4.232, "c": 14.983}, "sites": [["Ca", "4e", 0, 0, 0.1767], ["Sc", "4c", 0, 0.5, 0], ["P", "4e", 0, 0, 0.375]], "relaxed_in": "r²SCAN", "before_relaxation": {"source": "a calculated one from the Alexandria database", "space_group": "I4/mmm", "cell": {"a": 4.224, "c": 15.048}, "sites": [["Ca", "4e", 0, 0, 0.1769], ["Sc", "4c", 0, 0.5, 0], ["P", "4e", 0, 0, 0.3756]]}}, "values": {"formation_energy_eV_per_atom": -1.112, "energy_above_hull_meV_per_atom": 55, "cohesive_energy_eV_per_atom": 4.28, "band_gap_eV": 0.0, "states_at_fermi_level_per_eV_per_atom": 0.49, "unenhanced_sommerfeld_coefficient_mJ_per_K2_per_mol_of_atoms": 1.16, "density_g_per_cm3": 2.87, "volume_Å3_per_atom": 22.36, "magnetic_order": "ferromagnetic", "kind_of_order_is_decided_in_this_method": false, "net_moment_μB_per_formula_unit": 0.69, "dimensions_of_bonding": 3, "is_polar": false, "nearest_neighbours_Å": {"Sc–P": 2.83, "Ca–P": 2.97}, "neighbours": {"Ca": "5 P (1 at 2.97 and 4 at 3.09 Å) and 4 Sc at 3.39 Å", "Sc": "4 P at 2.83 Å, 4 Sc at 2.99 Å and 4 Ca at 3.39 Å", "P": "4 Sc at 2.83 Å and 5 Ca (1 at 2.97 and 4 at 3.09 Å)"}, "shortest_distances_of_other_pairs_Å": {"Ca–Ca": 3.71}, "lowest_mixture_of_other_formulas": [{"formula": "Sc3P2", "space_group": "Pnma", "share_of_atoms": 0.556, "formation_energy_eV_per_atom": -1.425, "structure_is_from": "the Materials Project"}, {"formula": "Ca5P3", "space_group": "P6_3/mcm", "share_of_atoms": 0.296, "formation_energy_eV_per_atom": -1.267, "structure_is_by_analogy": true}, {"formula": "Ca", "share_of_atoms": 0.148}], "energy_above_that_mixture_meV_per_atom": 55}, "notes_on_the_results": {"notes": ["Through its 5 P, Ca shares edges with 8 Ca and 4 Sc, and corners with 4 Ca (Ca–P–Ca 151°) and 12 Sc. Through its 4 P, Sc shares edges with 4 Ca and 6 Sc, and corners with 12 Ca.", "The formation energy is relative to fcc Ca, hcp Sc (ferromagnetic in r²SCAN, unlike the real metal; the moments lower that metal by about 40 meV per Sc atom) and black P (measured enthalpies usually start from red P or else from white P, which lies higher).", "The magnetic order is undecided, since the lowest states are too close to rank with confidence."]}, "run_times": {"relaxation_and_ground_state": ["The learned potential PET-MAD, first guess at the structure, which DFT may not use (6 atoms): 10 s on 4 vCPUs (AMD EPYC).", "r²SCAN single point, 11 runs: from 5 s (6 atoms, 243 k-points, light settings) to 22 s (6 atoms, 784 k-points, spin-polarised) on 4 vCPUs (AMD EPYC), summing to 2.2 min.", "r²SCAN single point, 4 runs (spin-polarised): from 8 s (12 atoms, 392 k-points) to 15 s (24 atoms, 108 k-points, light settings) on 16 vCPUs (AMD EPYC), summing to 48 s.", "r²SCAN relaxation (6 atoms, 400 k-points, spin-polarised, 5 steps): 9 s on 16 vCPUs (AMD EPYC).", "r²SCAN single point (6 atoms, 243 k-points, spin-polarised, light settings): 26 s on 4 vCPUs (AMD EPYC).", "r²SCAN single point with band energies (6 atoms, 784 k-points, bands at 172 k-points, spin-polarised): 12 s on 16 vCPUs (AMD EPYC).", "Together these used 30 vCPU-minutes."]}}